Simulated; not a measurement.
{"formula": "LiCdP", "space_group": "F-43m", "property": "relaxed structure and ground state", "method": {"name": "r²SCAN+D3", "program": "dft", "in_general": "The crystal is relaxed with density functional theory in a plane-wave PAW code, using r²SCAN+D3, with spin. That is r²SCAN, a meta-GGA functional, with the D3(BJ) correction for dispersion forces. DFT starts from a learned potential's guess (PET-MAD or PET-OMat) where that lies near the starting structure, and from the starting structure too where the guess goes far. A few collinear magnetic orders are tried wherever a moment survives, and the relaxation keeps the starting symmetry unless such an order lowers it. All this is at 0 K, for perfectly ordered crystals, without zero-point energy, spin–orbit coupling or a Hubbard U. D3 adds an attraction between pairs of atoms, whose strength goes by their elements and their numbers of neighbours. It is used with Becke–Johnson damping and without its three-body term. D4 has one, but its pair terms differ too, since they depend on charges and have other fitted numbers. In the binding between layers, chains or molecules, that difference outweighed the triples in about half of 38 crystals that we compared. For some elements the pairs' strength can change abruptly with the number of neighbours, which put steps of up to 75 meV per atom in the energies of their measured crystals as we scaled the cells. Such steps turned up with Cr, Mn, Fe, Co, Ni, Ge, Mo, Tc, Ru, Pd, In, Sn, W, Re, Tl and Pb, though seldom with some of them."}, "structure": {"cell": {"a": 6.045}, "sites": [["Li", "4a", 0, 0, 0], ["Cd", "4b", 0.5, 0.5, 0.5], ["P", "4c", 0.25, 0.25, 0.25]], "relaxed_in": "r²SCAN+D3", "starting_structure": "a calculated one from the Open Quantum Materials Database", "before_relaxation": {"space_group": "F-43m", "cell": {"a": 6.094}, "sites": [["Li", "4a", 0, 0, 0], ["Cd", "4b", 0.5, 0.5, 0.5], ["P", "4c", 0.25, 0.25, 0.25]]}}, "values": {"volume_Å3_per_atom": 18.41, "density_g_per_cm3": 4.52, "formation_energy_eV_per_atom": -0.581, "band_gap_eV": 1.2, "least_direct_gap_eV": 1.2, "magnetic_order": "none"}, "notes_on_the_results": {"notes": ["Relaxed LiCdP: space group F-43m, 3 atoms in the primitive cell, 18.41 Å³ per atom, 4.52 g/cm³", "Neighbours: Li has 4 P at 2.62 Å and 6 Cd at 3.02 Å [LiP₄ tetrahedron]. Cd has 4 P at 2.62 Å and 6 Li at 3.02 Å [CdP₄ tetrahedron]. P has 4 Li at 2.62 Å and 4 Cd at 2.62 Å [PLi₄Cd₄ cube].", "Formation energy: −0.581 eV per atom, from bcc Li (space group Im-3m), hcp Cd (space group P6_3/mmc) and black P (space group Cmce; measured enthalpies usually start from red P or else from white P, which lies higher).", "Magnetism: no moments survive from a start with parallel spins.", "Band gap (r²SCAN+D3): 1.20 eV, direct, at Γ."]}, "run_times": {"this_calculation": ["The learned potential PET-MAD, first guess at the structure, which DFT may not use (3 atoms): 7 s on 4 vCPUs (AMD EPYC).", "r²SCAN+D3 single point, 2 runs (3 atoms): 4 s (6×6×6 k-mesh, spin-polarised) and 4 s (9×9×9 k-mesh) on 4 vCPUs (AMD EPYC).", "r²SCAN+D3 relaxation (3 atoms, 6×6×6 k-mesh, 5 steps): 4 s on 4 vCPUs (AMD EPYC).", "r²SCAN+D3 single point with band energies, 2 runs (3 atoms, 6×6×6 k-mesh): 4 s (bands at 45 k-points) and 4 s (bands at 8 k-points) on 4 vCPUs (AMD EPYC).", "s-dftd3, D3 dispersion energies at several volumes (3 atoms): 2 s on 4 vCPUs (AMD EPYC).", "Together these used 1.9 vCPU-minutes."]}}